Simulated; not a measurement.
{"formula": "AgCuGa2O4", "space_group": "P-6m2", "property": "point defect", "of": {"defect": "F on O's site", "site": ["O", "2g", 0, 0, 0.1763]}, "method": {"name": "HSE06 supercell at one k-point, with the atoms held where r²SCAN left them after a search in PBEsol, and corrected for its size", "program": "VASP 6.6.1, with our DFT code for the band gap and the permittivities, and pydefect 0.10.1 for the correction"}, "notes": ["Charges from +1 to −1 were calculated, in a supercell of 96 atoms whose images lie 10.3 Å apart. There, at one mean-value k-point, away from Γ, VASP relaxed eleven defect structures with PBEsol, and then, with r²SCAN, the best at each charge that the defect held. A relaxation stops, often at its first step in the second functional, once it is predicted to gain under 4 meV more in the first or 8 meV in the second, and that gain is counted. One that runs out of steps may have up to 50 meV left. The size correction (after Kumagai and Oba) uses a static permittivity of 7.6 to 11.6 by axis. Of two sites it is on the one that is lowest at a charge of +1, by 0.13 eV in PBEsol. Its other charges were started only there, and on another site its levels may differ.", "Only the nearest neighbours are listed, so longer bonds may be left out.", "A shallow level's depth isn't the hybrid's own, since the model takes its mass and permittivity from the study in r²SCAN.", "The remaining notes are on the crystal's structure and ground state.", "r²SCAN binds monovalent Cu in oxides too weakly against divalent Cu and the metal, by about 0.1 eV for each Cu atom in our test against measurement. So it makes Cu₂O unstable against CuO and Cu, though the real one is stable.", "r²SCAN puts Cu's and Ag's filled d levels too high, so such a compound's gap is typically 0.8 to 1.5 eV too narrow, and can close."], "caution": "Some of these results are doubtful; see the notes after them.", "structure": {"cell": {"a": 2.976, "c": 11.924}, "sites": [["Ag", "1a", 0, 0, 0], ["Cu", "1d", "1/3", "2/3", 0.5], ["Ga", "2i", "2/3", "1/3", 0.2605], ["O", "2g", 0, 0, 0.1763], ["O", "2h", "1/3", "2/3", 0.3449]], "relaxed_in": "r²SCAN", "starting_structure": "a calculated one from the Open Quantum Materials Database"}, "values": {"host_band_gap_eV": 1.64, "stable_charges": [1, 0], "transition_levels": [{"charges": "+1/0", "above_valence_band_eV": 1.58, "below_conduction_band_eV": 0.06, "kind": "shallow donor"}]}, "ground_state": {"method": "r²SCAN", "program": "our DFT code", "energy_above_hull_meV_per_atom": 31, "magnetic_order": "none"}, "notes_on_the_results": {"notes": ["VASP then ran HSE06 on two of the defect's structures and on the perfect cell, with the atoms held. Those are the states that were stable in r²SCAN or might become so, and the hybrid hasn't tested any other charge. The valence-band top is the perfect cell's highest level, moved by r²SCAN's step from its k-point to the true top, and the gap of 1.6 eV is HSE06's by our DFT code.", "As the Fermi level rises through the gap, the defect's charge goes from +1 to 0. (+1/0) is shallow: no deeper state of its electron was found, and a hydrogen-like model with a calculated band mass of 0.47 free-electron masses binds it by roughly 0.063 eV. No negative state was found to be stable in the gap.", "Counting from the valence-band top, the study from r²SCAN's energies, in the same gap, has (+1/0) shallow, about 0.063 eV from the conduction-band bottom by a hydrogen-like model.", "At a charge of +1, it has 3 Ga at 2.14 Å and 1 Ag at 2.16 Å, where O had 3 Ga at 1.99 Å and 1 Ag at 2.10 Å.", "At a charge of −1 the extra electrons spread widely from each of the search's usual starting structures that settled in PBEsol, whose conduction band lies too low. So four distorted starting structures were relaxed again at a k-point where that band lies 0.69 eV higher. None gave a settled structure with those electrons localised in the gap. A DX centre isn't ruled out."], "on_the_method": {"known_error": "Twenty donors' levels were 0.13 eV from measured ones on average, but the eight deeper than 0.1 eV were 0.3 off and the worst 1.2."}}, "run_times": {"this_property": ["Our DFT code, r²SCAN single point (8 atoms, 128 k-points): 8 s on 4 vCPUs (AMD EPYC).", "Our DFT code, HSE06 single point with band energies (8 atoms, 243 k-points, bands at 4 k-points): 70 s on 16 vCPUs (AMD EPYC).", "Our DFT code, r²SCAN single point with band energies (8 atoms, 300 k-points, bands at 4 k-points): 6 s on 4 vCPUs (AMD EPYC).", "Our DFT code, r²SCAN DFPT Γ-point phonons, permittivity and Born charges with their ground state (8 atoms, 363 k-points, further k-points of its own for the field's response): 34 s on 16 vCPUs (AMD EPYC).", "pydefect, finite-size charge corrections, 11 runs: 2 to 4 s each on 4 vCPUs (AMD EPYC), summing to 35 s.", "Its runs, timed or not, include those on the perfect crystal, and the semilocal search for the defect's structures."]}}